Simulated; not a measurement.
{"subject": "A step of wet etching: the Si–N bond of Si(NH₂)₂–NH in the ring Si(NH₂)₂NH(SiH₂NH)₃, attacked in water by HF with H₃O⁺, with 3 further water molecules", "context": "The cluster is a free molecule that stands for one site of silicon nitride, with no lattice to hold it. The etchant is met in acidified HF. Clusters and etchants are crossed systematically, so this needn't be a workable etch, and one step's rate isn't a film's etch rate.", "cluster_smiles": "N[Si:1]1(N)N[SiH2]N[SiH2]N[SiH2][NH:2]1", "etchant_smiles": "[FH:3].[OH3+]", "numbered_atoms": "1 is the centre, 2 leaves it, and 3 or an atom like it attacks. Protons on N, O, S and halogens are free to move, so the names are of the starting forms.", "total_charge": 1, "method": {"search": "A learned potential (OrbMol-v2), with a correction for the solvent that we fitted to DFT, searched at random for the complexes, intermediates and saddles, with protons passing directly or by way of the other molecules. It kept only paths on which the named etchant breaks the named bond, though a water may bind the centre too, and which leave the cluster's other bonds whole. So an attack by another of the molecules, on another bond or on a capping group may be faster. Most of that search ran on a quicker network that we taught to copy the potential, which then refined the lowest. All structures are closed shells, so no path by way of radicals, or of the solid's own electrons and holes, was searched.", "structures_and_vibrations": "B3LYP-D4 in PySCF, in a C-PCM continuum of water with SMD's radii (but at least 2 Å for metals), then converged the lowest candidates, followed each saddle downhill to both its ends by relaxations in short steps, and gave the vibrations, by differences of its forces. Its basis is def2-SVP on H to F, and def2-TZVP on heavier atoms without the main groups' f functions, with diffuse functions on N, chalcogens and halogens. Every structure, vibration and energy here is from DFT or beyond. ", "energies": "Final energies are single points by PySCF, in the def2-TZVPD basis with density fitting, in SMD's continuum of water at 25 °C, with SMD18's radii for Br and I and at least 2 Å for each metal. Elements past Kr have def2's scalar-relativistic core potentials, and there is no other relativity, no spin–orbit coupling and no counterpoise correction. The second continuum is C-PCM, with 1.2 times the van der Waals radii (1.32 Å for H, and at least 2.4 Å for metals) and no surface tensions. The values in a vacuum are on the same structures. There most ions with two or more negative charges don't bind their last electrons, which only the basis holds in. CCSD(T) is a composite estimate of its basis limit in a vacuum, with ωB97M-V's solvation energy added: Hartree–Fock in quadruple zeta, MP2's correlation extrapolated from triple and quadruple zeta (both by PySCF), and Psi4's DLPNO-CCSD(T) less its local MP2 in triple zeta, with its normal cut-offs, but for a tight one on pairs and looser ones on triples. The bases are jun-cc-pV(n+d)Z for H, B to F and Al to Cl, cc-pwCVnZ for the d block, and aug-cc-pwCVnZ less its highest diffuse shell for the heavier p block, with core potentials from Cu on. The d block's outer cores and the heavier p block's d shells are correlated, and other cores are frozen. On 14 small reactions of ours, the local approximation was 0.014 eV (0.6% of their mean size) from canonical CCSD(T) on average, and at most 0.04 eV (3%), and bound every complex a little too weakly.", "charges_and_bond_orders": "Charges, Wiberg's bond orders (both in intrinsic atomic orbitals) and frontier levels are ωB97M-V's in SMD. Atoms are numbered by their lines in that point's own structure, and angles are in degrees.", "free_energies": "A free energy adds to each method's energy the zero-point and thermal terms of a rigid rotor and harmonic oscillator, with Grimme's free-rotor entropy for soft modes, at 1 mol/L. Each state is the lowest arrangement that was found for it, with no symmetry number or entropy of conformers, so values are for one bond. Changes of conformer and of hydrogen bonds, the moves of protons away from an intermediate's centre or within the reactants' and products' complexes, and a metal's uptake of water are all taken to be fast.", "barriers_and_rates": "The barrier is the largest rise in free energy along the path, from the separate reactants, their complex, or any intermediate that is reached before that rise's top. B3LYP-D4, with estimated thermal terms, judges which minima off the path are so reached. But where such a minimum seemed deep enough to raise the barrier, and its way in lay within about 30 kJ/mol of that top, ωB97M-V at 25 °C settles it for all methods. Every method's barrier is along the path that is lowest by ωB97M-V, which needn't be its own lowest. Rates are Eyring's, with no tunnelling or recrossing. The continuum is that of pure water at 25 °C at every temperature, which is a rough stand-in for a hot or concentrated bath, and its own entropy is counted in the energy. Bringing molecules together costs a gas's entropy here, so a barrier from the separate reactants probably grows too fast with temperature, by roughly 15 kJ/mol in 100 K, and these rates give no reliable activation energy."}, "known_errors": "These calculations missed their check against measurements, in every method. On 31 measured rates of molecules in water, ωB97M-V's barriers are 13 kJ/mol (17%) off on average, which is over a hundredfold in rate. It orders 49 of 53 clearly different pairs of molecules' rates rightly, but its differences are about as far off as the measured ones are large. Against 19 etch rates of Si, Ge and their compounds, each taken as one site's barrier, it's 27 kJ/mol (30%) off, and orders only 16 of 21 clear pairs rightly, so it doesn't predict selectivities. Its 22 activation energies are 30 kJ/mol (51%) too low on average. No molecule tested an oxidation, fluoride's attack on Si, or any bond of Si or Ge but Si–O, and nothing tested HfO₂, ZrO₂, a low-k film or any III–V compound but AlN. For Si–N bonds, ωB97M-V's barriers are 38 kJ/mol (40%) too low on average against six etch rates of silicon nitride, and they wrongly make it faster than silica in dilute HF. In our own tests, three new searches in place of the one, with an earlier and less thorough way of following them up, moved 102 barriers by 4 kJ/mol (6%) on average, 13 of them by over 10, and by at most 26. Converging and vibrating the structures again in a triple-zeta basis on every atom moved 21 smaller cases' barriers by 1.2 kJ/mol (1.4%) on average, and by at most 4. The forces leave out the grid's response. Adding it, on a finer grid, moved 34 structures' free energies by 0.3 kJ/mol on average (0.4% of a typical barrier), and by at most 3.", "separate_reactants": {"about": "The zero of every level is the cluster alone at 1 mol/L, and the etchant together with its waters at 1 mol/L, each in the continuum. That leaves out the coming together of HF and H₃O⁺ from a dilute bath, whose free energy is +21 kJ/mol by ωB97M-V at 1 mol/L, from three waters round each.", "cluster": {"centre": "Si2", "centre's_charge": 1.73, "centre's_neighbours": [{"atoms": "Si2–N10", "group": "NH(Si), which leaves", "length_ang": 1.729, "bond_order": 0.75, "charge": -1.2, "hydrogen_bonds_accepted": 0}, {"atoms": "Si2–N1", "group": "NH₂", "length_ang": 1.718, "bond_order": 0.79, "charge": -1.05, "hydrogen_bonds_accepted": 0, "angle_from_the_leaving_atom": 104}, {"atoms": "Si2–N3", "group": "NH₂", "length_ang": 1.721, "bond_order": 0.82, "charge": -1.05, "hydrogen_bonds_accepted": 0, "angle_from_the_leaving_atom": 105}, {"atoms": "Si2–N4", "group": "NH(Si)", "length_ang": 1.73, "bond_order": 0.75, "charge": -1.19, "hydrogen_bonds_accepted": 0, "angle_from_the_leaving_atom": 118}], "highest_filled_eV": -9.228, "lowest_empty_eV": 0.846, "imaginary_modes_counted_as_real_per_cm": ["16i"]}, "etchant_with_its_waters": {"molecules": "HF + H₃O⁺ + 3 H₂O", "highest_filled_eV": -12.274, "imaginary_modes_counted_as_real_per_cm": ["30i"]}}, "mechanism": "associative: the centre takes a new group, and the bond breaks afterwards", "lowest_path_found": [{"point": "the reactants' complex", "molecules": "Si₄H₁₆N₆²⁺ + F⁻ + 4 H₂O", "free_energy_at_25_C_kJ_per_mol": {"ωB97M-V": -29.1, "PBE0-D3(BJ)": -39.0, "r²SCAN-D4": -31.8, "LC-ωPBE-D3(BJ)": -38.9, "ωB97M-V in C-PCM": -34.3}, "energy_without_thermal_terms_by_ωB97M-V_kJ_per_mol": -105.4, "centre": "Si2", "centre's_charge": 1.79, "centre's_neighbours": [{"atoms": "Si2–N10", "group": "NH(Si), which leaves", "length_ang": 1.681, "bond_order": 0.89, "charge": -1.19, "hydrogen_bonds_accepted": 0}, {"atoms": "Si2–N1", "group": "NH₃", "length_ang": 1.801, "bond_order": 0.62, "charge": -0.83, "hydrogen_bonds_accepted": 0, "angle_from_the_leaving_atom": 113}, {"atoms": "Si2–N3", "group": "NH₃", "length_ang": 1.809, "bond_order": 0.62, "charge": -0.81, "hydrogen_bonds_accepted": 0, "angle_from_the_leaving_atom": 107}, {"atoms": "Si2–N4", "group": "NH(Si)", "length_ang": 1.685, "bond_order": 0.86, "charge": -1.18, "hydrogen_bonds_accepted": 0, "angle_from_the_leaving_atom": 116}]}, {"point": "saddle 1", "what": "Between the two ends of its descents, Si2–O13 forms.", "unstable_mode_per_cm": "116i", "that_mode_mostly_changes": ["Si2–O13"], "free_energy_at_25_C_kJ_per_mol": {"ωB97M-V": -17.1, "PBE0-D3(BJ)": -16.4, "r²SCAN-D4": -14.6, "LC-ωPBE-D3(BJ)": -20.3, "ωB97M-V in C-PCM": -20.8}, "energy_without_thermal_terms_by_ωB97M-V_kJ_per_mol": -100.2, "centre": "Si2", "centre's_charge": 1.76, "centre's_neighbours": [{"atoms": "Si2–N10", "group": "NH(Si), which leaves", "length_ang": 1.684, "bond_order": 0.85, "charge": -1.19, "hydrogen_bonds_accepted": 0}, {"atoms": "Si2–N1", "group": "NH₃", "length_ang": 1.864, "bond_order": 0.56, "charge": -0.78, "hydrogen_bonds_accepted": 0, "angle_from_the_leaving_atom": 103}, {"atoms": "Si2–N3", "group": "NH₃", "length_ang": 1.816, "bond_order": 0.62, "charge": -0.8, "hydrogen_bonds_accepted": 0, "angle_from_the_leaving_atom": 112}, {"atoms": "Si2–N4", "group": "NH(Si)", "length_ang": 1.688, "bond_order": 0.89, "charge": -1.17, "hydrogen_bonds_accepted": 0, "angle_from_the_leaving_atom": 121}, {"atoms": "Si2–O13", "group": "OH₂", "length_ang": 2.479, "bond_order": 0.14, "charge": -0.75, "hydrogen_bonds_accepted": 0, "angle_from_the_leaving_atom": 83}]}, {"point": "intermediate 1", "what": "an adduct", "molecules": "Si₄H₁₈N₆O²⁺ + F⁻ + 3 H₂O", "free_energy_at_25_C_kJ_per_mol": {"ωB97M-V": -38.6, "PBE0-D3(BJ)": -46.0, "r²SCAN-D4": -45.6, "LC-ωPBE-D3(BJ)": -49.5, "ωB97M-V in C-PCM": -40.1}, "energy_without_thermal_terms_by_ωB97M-V_kJ_per_mol": -128.2, "centre": "Si2", "centre's_charge": 1.73, "centre's_neighbours": [{"atoms": "Si2–N10", "group": "NH(Si), which leaves", "length_ang": 1.719, "bond_order": 0.81, "charge": -1.17, "hydrogen_bonds_accepted": 0}, {"atoms": "Si2–N1", "group": "NH₃", "length_ang": 1.951, "bond_order": 0.48, "charge": -0.78, "hydrogen_bonds_accepted": 0, "angle_from_the_leaving_atom": 91}, {"atoms": "Si2–N3", "group": "NH₃", "length_ang": 1.854, "bond_order": 0.56, "charge": -0.8, "hydrogen_bonds_accepted": 0, "angle_from_the_leaving_atom": 118}, {"atoms": "Si2–N4", "group": "NH(Si)", "length_ang": 1.721, "bond_order": 0.81, "charge": -1.17, "hydrogen_bonds_accepted": 0, "angle_from_the_leaving_atom": 124}, {"atoms": "Si2–O13", "group": "OH₂", "length_ang": 1.853, "bond_order": 0.44, "charge": -0.72, "hydrogen_bonds_accepted": 0, "angle_from_the_leaving_atom": 92}]}, {"point": "saddle 2", "what": "Between the two ends of its descents, H29 moves from O13 to O12 and H32 moves from O12 to F11.", "unstable_mode_per_cm": "677i", "that_mode_mostly_changes": ["O13–H29", "O12–H29"], "free_energy_at_25_C_kJ_per_mol": {"ωB97M-V": -34.9, "PBE0-D3(BJ)": -39.3, "r²SCAN-D4": -41.0, "LC-ωPBE-D3(BJ)": -44.0, "ωB97M-V in C-PCM": -40.9}, "energy_without_thermal_terms_by_ωB97M-V_kJ_per_mol": -113.6, "centre": "Si2", "centre's_charge": 1.72, "centre's_neighbours": [{"atoms": "Si2–N10", "group": "NH(Si), which leaves", "length_ang": 1.73, "bond_order": 0.8, "charge": -1.17, "hydrogen_bonds_accepted": 0}, {"atoms": "Si2–N1", "group": "NH₃", "length_ang": 1.966, "bond_order": 0.47, "charge": -0.77, "hydrogen_bonds_accepted": 0, "angle_from_the_leaving_atom": 90}, {"atoms": "Si2–N3", "group": "NH₃", "length_ang": 1.871, "bond_order": 0.55, "charge": -0.79, "hydrogen_bonds_accepted": 0, "angle_from_the_leaving_atom": 121}, {"atoms": "Si2–N4", "group": "NH(Si)", "length_ang": 1.722, "bond_order": 0.81, "charge": -1.17, "hydrogen_bonds_accepted": 0, "angle_from_the_leaving_atom": 124}, {"atoms": "Si2–O13", "group": "OH", "length_ang": 1.806, "bond_order": 0.49, "charge": -0.79, "hydrogen_bonds_accepted": 1, "angle_from_the_leaving_atom": 92}], "other_changing_bonds": [{"atoms": "F11–H32", "length_ang": 1.41, "bond_order": 0.21}, {"atoms": "O12–H29", "length_ang": 1.199, "bond_order": 0.43}, {"atoms": "O12–H32", "length_ang": 1.047, "bond_order": 0.62}, {"atoms": "O13–H29", "length_ang": 1.222, "bond_order": 0.41}]}, {"point": "intermediate 2", "what": "an adduct", "molecules": "Si₄H₁₇N₆O⁺ + HF + 3 H₂O", "free_energy_at_25_C_kJ_per_mol": {"ωB97M-V": -77.4, "PBE0-D3(BJ)": -77.1, "r²SCAN-D4": -75.9, "LC-ωPBE-D3(BJ)": -81.1, "ωB97M-V in C-PCM": -76.4}, "energy_without_thermal_terms_by_ωB97M-V_kJ_per_mol": -166.5, "centre": "Si2", "centre's_charge": 1.74, "centre's_neighbours": [{"atoms": "Si2–N10", "group": "NH(Si), which leaves", "length_ang": 1.755, "bond_order": 0.71, "charge": -1.18, "hydrogen_bonds_accepted": 1}, {"atoms": "Si2–N1", "group": "NH₃", "length_ang": 1.97, "bond_order": 0.44, "charge": -0.76, "hydrogen_bonds_accepted": 0, "angle_from_the_leaving_atom": 92}, {"atoms": "Si2–N3", "group": "NH₃", "length_ang": 2.01, "bond_order": 0.42, "charge": -0.75, "hydrogen_bonds_accepted": 0, "angle_from_the_leaving_atom": 90}, {"atoms": "Si2–N4", "group": "NH(Si)", "length_ang": 1.733, "bond_order": 0.78, "charge": -1.17, "hydrogen_bonds_accepted": 0, "angle_from_the_leaving_atom": 121}, {"atoms": "Si2–O13", "group": "OH", "length_ang": 1.656, "bond_order": 0.75, "charge": -0.92, "hydrogen_bonds_accepted": 0, "angle_from_the_leaving_atom": 116}]}, {"point": "saddle 3", "what": "Between the two ends of its descents, H19 moves from O14 to N10, H31 moves from F11 to O15 and H36 moves from O15 to O14.", "unstable_mode_per_cm": "456i", "that_mode_mostly_changes": ["N10–H19", "O14–H19"], "free_energy_at_25_C_kJ_per_mol": {"ωB97M-V": -43.5, "PBE0-D3(BJ)": -52.1, "r²SCAN-D4": -55.0, "LC-ωPBE-D3(BJ)": -56.2, "ωB97M-V in C-PCM": -35.0}, "energy_without_thermal_terms_by_ωB97M-V_kJ_per_mol": -131.7, "centre": "Si2", "centre's_charge": 1.74, "centre's_neighbours": [{"atoms": "Si2–N10", "group": "NH(Si), which leaves", "length_ang": 1.786, "bond_order": 0.66, "charge": -1.12, "hydrogen_bonds_accepted": 1}, {"atoms": "Si2–N1", "group": "NH₃", "length_ang": 1.95, "bond_order": 0.48, "charge": -0.78, "hydrogen_bonds_accepted": 0, "angle_from_the_leaving_atom": 91}, {"atoms": "Si2–N3", "group": "NH₃", "length_ang": 1.981, "bond_order": 0.44, "charge": -0.75, "hydrogen_bonds_accepted": 0, "angle_from_the_leaving_atom": 90}, {"atoms": "Si2–N4", "group": "NH(Si)", "length_ang": 1.727, "bond_order": 0.79, "charge": -1.18, "hydrogen_bonds_accepted": 0, "angle_from_the_leaving_atom": 119}, {"atoms": "Si2–O13", "group": "OH", "length_ang": 1.664, "bond_order": 0.74, "charge": -0.9, "hydrogen_bonds_accepted": 0, "angle_from_the_leaving_atom": 116}], "other_changing_bonds": [{"atoms": "N10–H19", "length_ang": 1.422, "bond_order": 0.31}, {"atoms": "O14–H19", "length_ang": 1.127, "bond_order": 0.52}, {"atoms": "O14–H36", "length_ang": 1.053, "bond_order": 0.6}, {"atoms": "O15–H36", "length_ang": 1.464, "bond_order": 0.23}]}, {"point": "intermediate 3", "what": "an adduct", "molecules": "Si₄H₁₈N₆O²⁺ + F⁻ + 3 H₂O", "free_energy_at_25_C_kJ_per_mol": {"ωB97M-V": -77.5, "PBE0-D3(BJ)": -78.4, "r²SCAN-D4": -76.6, "LC-ωPBE-D3(BJ)": -86.3, "ωB97M-V in C-PCM": -81.9}, "energy_without_thermal_terms_by_ωB97M-V_kJ_per_mol": -168.4, "note": "It's the same molecule as intermediate 8, but for its conformer and any protons away from the centre, with a like group named as the one that leaves. So no saddle need be crossed between them.", "centre": "Si2", "centre's_charge": 1.75, "centre's_neighbours": [{"atoms": "Si2–N10", "group": "NH₂(Si), which leaves", "length_ang": 1.85, "bond_order": 0.56, "charge": -0.98, "hydrogen_bonds_accepted": 0}, {"atoms": "Si2–N1", "group": "NH₃", "length_ang": 1.959, "bond_order": 0.47, "charge": -0.77, "hydrogen_bonds_accepted": 0, "angle_from_the_leaving_atom": 89}, {"atoms": "Si2–N3", "group": "NH₃", "length_ang": 1.963, "bond_order": 0.46, "charge": -0.77, "hydrogen_bonds_accepted": 0, "angle_from_the_leaving_atom": 89}, {"atoms": "Si2–N4", "group": "NH(Si)", "length_ang": 1.719, "bond_order": 0.83, "charge": -1.17, "hydrogen_bonds_accepted": 0, "angle_from_the_leaving_atom": 120}, {"atoms": "Si2–O13", "group": "OH", "length_ang": 1.642, "bond_order": 0.78, "charge": -0.92, "hydrogen_bonds_accepted": 0, "angle_from_the_leaving_atom": 112}]}, {"point": "saddle 4", "what": "Between the two ends of its descents, Si2–F11 forms.", "unstable_mode_per_cm": "114i", "that_mode_mostly_changes": ["Si2–F11"], "free_energy_at_25_C_kJ_per_mol": {"ωB97M-V": -41.4, "PBE0-D3(BJ)": -34.8, "r²SCAN-D4": -40.3, "LC-ωPBE-D3(BJ)": -46.0, "ωB97M-V in C-PCM": -42.6}, "energy_without_thermal_terms_by_ωB97M-V_kJ_per_mol": -131.9, "centre": "Si2", "centre's_charge": 1.75, "centre's_neighbours": [{"atoms": "Si2–N10", "group": "NH₂(Si), which leaves", "length_ang": 1.933, "bond_order": 0.5, "charge": -0.93, "hydrogen_bonds_accepted": 0}, {"atoms": "Si2–N1", "group": "NH₃", "length_ang": 1.918, "bond_order": 0.51, "charge": -0.76, "hydrogen_bonds_accepted": 0, "angle_from_the_leaving_atom": 86}, {"atoms": "Si2–N3", "group": "NH₃", "length_ang": 1.939, "bond_order": 0.5, "charge": -0.76, "hydrogen_bonds_accepted": 0, "angle_from_the_leaving_atom": 164}, {"atoms": "Si2–N4", "group": "NH(Si)", "length_ang": 1.725, "bond_order": 0.77, "charge": -1.19, "hydrogen_bonds_accepted": 0, "angle_from_the_leaving_atom": 99}, {"atoms": "Si2–F11", "group": "F", "length_ang": 2.58, "bond_order": 0.11, "charge": -0.66, "hydrogen_bonds_accepted": 3, "angle_from_the_leaving_atom": 83}, {"atoms": "Si2–O13", "group": "OH", "length_ang": 1.663, "bond_order": 0.73, "charge": -0.9, "hydrogen_bonds_accepted": 0, "angle_from_the_leaving_atom": 90}]}, {"point": "intermediate 4", "what": "an adduct", "molecules": "Si₄H₁₈N₆OF⁺ + 3 H₂O", "free_energy_at_25_C_kJ_per_mol": {"ωB97M-V": -129.2, "PBE0-D3(BJ)": -117.5, "r²SCAN-D4": -122.8, "LC-ωPBE-D3(BJ)": -131.1, "ωB97M-V in C-PCM": -139.7}, "energy_without_thermal_terms_by_ωB97M-V_kJ_per_mol": -226.5, "note": "It's the same molecule as intermediate 9, but for its conformer and any protons away from the centre, with a like group named as the one that leaves. So no saddle need be crossed between them.", "centre": "Si2", "centre's_charge": 1.76, "centre's_neighbours": [{"atoms": "Si2–N10", "group": "NH₂(Si), which leaves", "length_ang": 1.95, "bond_order": 0.46, "charge": -0.94, "hydrogen_bonds_accepted": 0}, {"atoms": "Si2–N1", "group": "NH₃", "length_ang": 1.958, "bond_order": 0.47, "charge": -0.76, "hydrogen_bonds_accepted": 0, "angle_from_the_leaving_atom": 88}, {"atoms": "Si2–N3", "group": "NH₃", "length_ang": 1.984, "bond_order": 0.44, "charge": -0.75, "hydrogen_bonds_accepted": 0, "angle_from_the_leaving_atom": 170}, {"atoms": "Si2–N4", "group": "NH(Si)", "length_ang": 1.776, "bond_order": 0.66, "charge": -1.19, "hydrogen_bonds_accepted": 0, "angle_from_the_leaving_atom": 96}, {"atoms": "Si2–F11", "group": "F", "length_ang": 1.718, "bond_order": 0.49, "charge": -0.65, "hydrogen_bonds_accepted": 0, "angle_from_the_leaving_atom": 86}, {"atoms": "Si2–O13", "group": "OH", "length_ang": 1.732, "bond_order": 0.58, "charge": -0.88, "hydrogen_bonds_accepted": 0, "angle_from_the_leaving_atom": 91}]}, {"point": "saddle 5", "what": "Between the two ends of its descents, Si2–N10 breaks.", "unstable_mode_per_cm": "78i", "that_mode_mostly_changes": ["Si2–N10"], "free_energy_at_25_C_kJ_per_mol": {"ωB97M-V": -85.9, "PBE0-D3(BJ)": -75.3, "r²SCAN-D4": -81.9, "LC-ωPBE-D3(BJ)": -79.7, "ωB97M-V in C-PCM": -98.5}, "energy_without_thermal_terms_by_ωB97M-V_kJ_per_mol": -177.3, "centre": "Si2", "centre's_charge": 1.82, "centre's_neighbours": [{"atoms": "Si2–N10", "group": "NH₂(Si), which leaves", "length_ang": 2.888, "bond_order": 0.08, "charge": -1.02, "hydrogen_bonds_accepted": 0}, {"atoms": "Si2–N1", "group": "NH₃", "length_ang": 1.905, "bond_order": 0.53, "charge": -0.75, "hydrogen_bonds_accepted": 0, "angle_from_the_leaving_atom": 72}, {"atoms": "Si2–N3", "group": "NH₃", "length_ang": 1.879, "bond_order": 0.51, "charge": -0.78, "hydrogen_bonds_accepted": 0, "angle_from_the_leaving_atom": 165}, {"atoms": "Si2–N4", "group": "NH(Si)", "length_ang": 1.74, "bond_order": 0.78, "charge": -1.17, "hydrogen_bonds_accepted": 0, "angle_from_the_leaving_atom": 80}, {"atoms": "Si2–F11", "group": "F", "length_ang": 1.698, "bond_order": 0.51, "charge": -0.64, "hydrogen_bonds_accepted": 0, "angle_from_the_leaving_atom": 76}, {"atoms": "Si2–O13", "group": "OH", "length_ang": 1.707, "bond_order": 0.63, "charge": -0.89, "hydrogen_bonds_accepted": 1, "angle_from_the_leaving_atom": 99}], "other_imaginary_modes_counted_as_real_per_cm": ["40i"]}, {"point": "the products' complex", "molecules": "Si₄H₁₈N₆OF⁺ + 3 H₂O", "free_energy_at_25_C_kJ_per_mol": {"ωB97M-V": -141.7, "PBE0-D3(BJ)": -136.2, "r²SCAN-D4": -139.7, "LC-ωPBE-D3(BJ)": -140.5, "ωB97M-V in C-PCM": -140.7}, "energy_without_thermal_terms_by_ωB97M-V_kJ_per_mol": -231.8, "centre": "Si2", "centre's_charge": 1.84, "centre's_neighbours": [{"atoms": "Si2–N10", "group": "NH₂(Si), which leaves", "length_ang": 4.71, "bond_order": 0, "charge": -1.0, "hydrogen_bonds_accepted": 1}, {"atoms": "Si2–N1", "group": "NH₃", "length_ang": 1.948, "bond_order": 0.47, "charge": -0.77, "hydrogen_bonds_accepted": 0}, {"atoms": "Si2–N3", "group": "NH₃", "length_ang": 1.946, "bond_order": 0.46, "charge": -0.75, "hydrogen_bonds_accepted": 0}, {"atoms": "Si2–N4", "group": "NH(Si)", "length_ang": 1.718, "bond_order": 0.79, "charge": -1.19, "hydrogen_bonds_accepted": 0}, {"atoms": "Si2–F11", "group": "F", "length_ang": 1.646, "bond_order": 0.58, "charge": -0.6, "hydrogen_bonds_accepted": 0}, {"atoms": "Si2–O13", "group": "OH", "length_ang": 1.649, "bond_order": 0.74, "charge": -0.9, "hydrogen_bonds_accepted": 1}]}], "barrier": {"at_25_C_kJ_per_mol": {"ωB97M-V": 43.2, "PBE0-D3(BJ)": 43.5, "r²SCAN-D4": 40.9, "LC-ωPBE-D3(BJ)": 51.5, "ωB97M-V in C-PCM": 41.4}, "range_over_the_methods_kJ_per_mol": 10.6, "that_range_as_percent_of_ωB97M-V's_barrier": 25, "by_ωB97M-V_it_runs": "from intermediate 4 to saddle 5", "its_parts_by_ωB97M-V_kJ_per_mol": {"energy_in_a_vacuum": 21.6, "the_continuum": 27.5, "zero_point_energy": -4.6, "thermal_enthalpy": -0.2, "minus_T_times_entropy": -1.2}, "the_same_rise_by_the_structures'_B3LYP-D4_kJ_per_mol": 37.0}, "rates": [{"celsius": 25, "barrier_by_ωB97M-V_kJ_per_mol": 43.2, "log10_of_the_rate_per_second_with_1_mol_per_L_of_etchant_with_its_parts_together": {"ωB97M-V": 5.2, "PBE0-D3(BJ)": 5.2, "r²SCAN-D4": 5.6, "LC-ωPBE-D3(BJ)": 3.8, "ωB97M-V in C-PCM": 5.5}}, {"celsius": 80, "barrier_by_ωB97M-V_kJ_per_mol": 43.2, "log10_of_the_rate_per_second_with_1_mol_per_L_of_etchant_with_its_parts_together": {"ωB97M-V": 6.5, "PBE0-D3(BJ)": 6.3, "r²SCAN-D4": 6.8, "LC-ωPBE-D3(BJ)": 5.3, "ωB97M-V in C-PCM": 6.5}}], "another_path": {"mechanism": "associative: the centre takes a new group, and the bond breaks afterwards", "points": ["the reactants' complex", {"point": "saddle 6", "what": "Between the two ends of its descents, Si2–F11 forms.", "unstable_mode_per_cm": "144i", "that_mode_mostly_changes": ["Si2–F11"], "free_energy_at_25_C_kJ_per_mol": {"ωB97M-V": -14.3, "PBE0-D3(BJ)": -14.3, "r²SCAN-D4": -12.3, "LC-ωPBE-D3(BJ)": -18.0, "ωB97M-V in C-PCM": -17.8}, "energy_without_thermal_terms_by_ωB97M-V_kJ_per_mol": -97.5, "centre": "Si2", "centre's_charge": 1.77, "centre's_neighbours": [{"atoms": "Si2–N10", "group": "NH(Si), which leaves", "length_ang": 1.712, "bond_order": 0.81, "charge": -1.2, "hydrogen_bonds_accepted": 0}, {"atoms": "Si2–N1", "group": "NH₃", "length_ang": 1.817, "bond_order": 0.6, "charge": -0.78, "hydrogen_bonds_accepted": 0, "angle_from_the_leaving_atom": 102}, {"atoms": "Si2–N3", "group": "NH₃", "length_ang": 1.821, "bond_order": 0.62, "charge": -0.78, "hydrogen_bonds_accepted": 0, "angle_from_the_leaving_atom": 101}, {"atoms": "Si2–N4", "group": "NH(Si)", "length_ang": 1.687, "bond_order": 0.87, "charge": -1.17, "hydrogen_bonds_accepted": 0, "angle_from_the_leaving_atom": 109}, {"atoms": "Si2–F11", "group": "F", "length_ang": 2.408, "bond_order": 0.14, "charge": -0.69, "hydrogen_bonds_accepted": 2, "angle_from_the_leaving_atom": 172}]}, {"point": "intermediate 5", "what": "an adduct", "molecules": "Si₄H₁₆N₆F⁺ + 4 H₂O", "free_energy_at_25_C_kJ_per_mol": {"ωB97M-V": -107.9, "PBE0-D3(BJ)": -100.6, "r²SCAN-D4": -103.0, "LC-ωPBE-D3(BJ)": -105.1, "ωB97M-V in C-PCM": -107.5}, "energy_without_thermal_terms_by_ωB97M-V_kJ_per_mol": -199.4, "centre": "Si2", "centre's_charge": 1.76, "centre's_neighbours": [{"atoms": "Si2–N10", "group": "NH(Si), which leaves", "length_ang": 1.712, "bond_order": 0.83, "charge": -1.17, "hydrogen_bonds_accepted": 0}, {"atoms": "Si2–N1", "group": "NH₃", "length_ang": 1.873, "bond_order": 0.54, "charge": -0.77, "hydrogen_bonds_accepted": 0, "angle_from_the_leaving_atom": 114}, {"atoms": "Si2–N3", "group": "NH₃", "length_ang": 1.945, "bond_order": 0.48, "charge": -0.78, "hydrogen_bonds_accepted": 0, "angle_from_the_leaving_atom": 93}, {"atoms": "Si2–N4", "group": "NH(Si)", "length_ang": 1.729, "bond_order": 0.79, "charge": -1.16, "hydrogen_bonds_accepted": 1, "angle_from_the_leaving_atom": 129}, {"atoms": "Si2–F11", "group": "F", "length_ang": 1.742, "bond_order": 0.44, "charge": -0.59, "hydrogen_bonds_accepted": 1, "angle_from_the_leaving_atom": 90}]}, {"point": "saddle 7", "what": "Between the two ends of its descents, H19 moves from N3 to O13 and H34 moves from O13 to O15.", "unstable_mode_per_cm": "609i", "that_mode_mostly_changes": ["O13–H34", "O15–H34"], "free_energy_at_25_C_kJ_per_mol": {"ωB97M-V": -52.6, "PBE0-D3(BJ)": -55.4, "r²SCAN-D4": -59.2, "LC-ωPBE-D3(BJ)": -54.8, "ωB97M-V in C-PCM": -52.0}, "energy_without_thermal_terms_by_ωB97M-V_kJ_per_mol": -127.2, "centre": "Si2", "centre's_charge": 1.75, "centre's_neighbours": [{"atoms": "Si2–N10", "group": "NH(Si), which leaves", "length_ang": 1.775, "bond_order": 0.69, "charge": -1.16, "hydrogen_bonds_accepted": 1}, {"atoms": "Si2–N1", "group": "NH₃", "length_ang": 2.012, "bond_order": 0.42, "charge": -0.76, "hydrogen_bonds_accepted": 0, "angle_from_the_leaving_atom": 89}, {"atoms": "Si2–N3", "group": "NH₂", "length_ang": 1.759, "bond_order": 0.75, "charge": -0.98, "hydrogen_bonds_accepted": 1, "angle_from_the_leaving_atom": 117}, {"atoms": "Si2–N4", "group": "NH(Si)", "length_ang": 1.73, "bond_order": 0.77, "charge": -1.18, "hydrogen_bonds_accepted": 0, "angle_from_the_leaving_atom": 119}, {"atoms": "Si2–F11", "group": "F", "length_ang": 1.739, "bond_order": 0.46, "charge": -0.62, "hydrogen_bonds_accepted": 1, "angle_from_the_leaving_atom": 92}], "other_changing_bonds": [{"atoms": "N3–H19", "length_ang": 1.704, "bond_order": 0.16}, {"atoms": "O13–H19", "length_ang": 1.021, "bond_order": 0.68}, {"atoms": "O13–H34", "length_ang": 1.244, "bond_order": 0.39}, {"atoms": "O15–H34", "length_ang": 1.182, "bond_order": 0.45}]}, {"point": "intermediate 6", "what": "an adduct", "molecules": "Si₄H₁₅N₆F + H₃O⁺ + 3 H₂O", "free_energy_at_25_C_kJ_per_mol": {"ωB97M-V": -59.9, "PBE0-D3(BJ)": -60.8, "r²SCAN-D4": -65.4, "LC-ωPBE-D3(BJ)": -60.8, "ωB97M-V in C-PCM": -59.7}, "energy_without_thermal_terms_by_ωB97M-V_kJ_per_mol": -146.1, "centre": "Si2", "centre's_charge": 1.75, "centre's_neighbours": [{"atoms": "Si2–N10", "group": "NH(Si), which leaves", "length_ang": 1.729, "bond_order": 0.78, "charge": -1.18, "hydrogen_bonds_accepted": 0}, {"atoms": "Si2–N1", "group": "NH₂", "length_ang": 1.758, "bond_order": 0.74, "charge": -0.99, "hydrogen_bonds_accepted": 1, "angle_from_the_leaving_atom": 120}, {"atoms": "Si2–N3", "group": "NH₃", "length_ang": 1.996, "bond_order": 0.43, "charge": -0.77, "hydrogen_bonds_accepted": 0, "angle_from_the_leaving_atom": 91}, {"atoms": "Si2–N4", "group": "NH(Si)", "length_ang": 1.771, "bond_order": 0.71, "charge": -1.15, "hydrogen_bonds_accepted": 1, "angle_from_the_leaving_atom": 121}, {"atoms": "Si2–F11", "group": "F", "length_ang": 1.752, "bond_order": 0.43, "charge": -0.59, "hydrogen_bonds_accepted": 1, "angle_from_the_leaving_atom": 91}]}, {"point": "saddle 8", "what": "Between the two ends of its descents, H29 moves from O15 to N10.", "unstable_mode_per_cm": "485i", "that_mode_mostly_changes": ["N10–H29", "O15–H29"], "free_energy_at_25_C_kJ_per_mol": {"ωB97M-V": -59.2, "PBE0-D3(BJ)": -62.4, "r²SCAN-D4": -66.6, "LC-ωPBE-D3(BJ)": -62.8, "ωB97M-V in C-PCM": -59.9}, "energy_without_thermal_terms_by_ωB97M-V_kJ_per_mol": -138.9, "centre": "Si2", "centre's_charge": 1.76, "centre's_neighbours": [{"atoms": "Si2–N10", "group": "NH(Si), which leaves", "length_ang": 1.8, "bond_order": 0.64, "charge": -1.1, "hydrogen_bonds_accepted": 1}, {"atoms": "Si2–N1", "group": "NH₃", "length_ang": 2.029, "bond_order": 0.41, "charge": -0.77, "hydrogen_bonds_accepted": 0, "angle_from_the_leaving_atom": 89}, {"atoms": "Si2–N3", "group": "NH₂", "length_ang": 1.74, "bond_order": 0.79, "charge": -0.99, "hydrogen_bonds_accepted": 1, "angle_from_the_leaving_atom": 115}, {"atoms": "Si2–N4", "group": "NH(Si)", "length_ang": 1.729, "bond_order": 0.78, "charge": -1.17, "hydrogen_bonds_accepted": 0, "angle_from_the_leaving_atom": 116}, {"atoms": "Si2–F11", "group": "F", "length_ang": 1.723, "bond_order": 0.47, "charge": -0.61, "hydrogen_bonds_accepted": 1, "angle_from_the_leaving_atom": 93}], "other_changing_bonds": [{"atoms": "N10–H29", "length_ang": 1.419, "bond_order": 0.32}, {"atoms": "O15–H29", "length_ang": 1.131, "bond_order": 0.51}]}, {"point": "intermediate 7", "what": "an adduct", "molecules": "Si₄H₁₆N₆F⁺ + 4 H₂O", "free_energy_at_25_C_kJ_per_mol": {"ωB97M-V": -86.0, "PBE0-D3(BJ)": -81.9, "r²SCAN-D4": -81.4, "LC-ωPBE-D3(BJ)": -85.6, "ωB97M-V in C-PCM": -93.8}, "energy_without_thermal_terms_by_ωB97M-V_kJ_per_mol": -171.6, "centre": "Si2", "centre's_charge": 1.77, "centre's_neighbours": [{"atoms": "Si2–N10", "group": "NH₂(Si), which leaves", "length_ang": 1.854, "bond_order": 0.55, "charge": -0.97, "hydrogen_bonds_accepted": 0}, {"atoms": "Si2–N1", "group": "NH₂", "length_ang": 1.735, "bond_order": 0.79, "charge": -0.99, "hydrogen_bonds_accepted": 1, "angle_from_the_leaving_atom": 114}, {"atoms": "Si2–N3", "group": "NH₃", "length_ang": 2.006, "bond_order": 0.43, "charge": -0.77, "hydrogen_bonds_accepted": 0, "angle_from_the_leaving_atom": 86}, {"atoms": "Si2–N4", "group": "NH(Si)", "length_ang": 1.722, "bond_order": 0.79, "charge": -1.17, "hydrogen_bonds_accepted": 0, "angle_from_the_leaving_atom": 116}, {"atoms": "Si2–F11", "group": "F", "length_ang": 1.694, "bond_order": 0.5, "charge": -0.63, "hydrogen_bonds_accepted": 0, "angle_from_the_leaving_atom": 90}]}, {"point": "saddle 9", "what": "Between the two ends of its descents, Si2–N10 breaks.", "unstable_mode_per_cm": "25i", "that_mode_mostly_changes": ["Si2–N10"], "free_energy_at_25_C_kJ_per_mol": {"ωB97M-V": -47.8, "PBE0-D3(BJ)": -44.4, "r²SCAN-D4": -42.6, "LC-ωPBE-D3(BJ)": -45.1, "ωB97M-V in C-PCM": -53.3}, "energy_without_thermal_terms_by_ωB97M-V_kJ_per_mol": -127.0, "centre": "Si2", "centre's_charge": 1.86, "centre's_neighbours": [{"atoms": "Si2–N10", "group": "NH₂(Si), which leaves", "length_ang": 2.716, "bond_order": 0.13, "charge": -1.01, "hydrogen_bonds_accepted": 0}, {"atoms": "Si2–N1", "group": "NH₂", "length_ang": 1.709, "bond_order": 0.83, "charge": -1.01, "hydrogen_bonds_accepted": 1, "angle_from_the_leaving_atom": 78}, {"atoms": "Si2–N3", "group": "NH₃", "length_ang": 1.812, "bond_order": 0.59, "charge": -0.8, "hydrogen_bonds_accepted": 0, "angle_from_the_leaving_atom": 75}, {"atoms": "Si2–N4", "group": "NH(Si)", "length_ang": 1.697, "bond_order": 0.83, "charge": -1.19, "hydrogen_bonds_accepted": 0, "angle_from_the_leaving_atom": 87}, {"atoms": "Si2–F11", "group": "F", "length_ang": 1.633, "bond_order": 0.6, "charge": -0.6, "hydrogen_bonds_accepted": 0, "angle_from_the_leaving_atom": 170}]}, "the products' complex"], "barrier_at_25_C_kJ_per_mol": {"ωB97M-V": 60.1, "PBE0-D3(BJ)": 56.3, "r²SCAN-D4": 60.5, "LC-ωPBE-D3(BJ)": 60.0, "ωB97M-V in C-PCM": 55.5}}, "other_minima": [{"point": "intermediate 8", "what": "an adduct", "molecules": "Si₄H₁₈N₆O²⁺ + F⁻ + 3 H₂O", "energy_without_thermal_terms_by_ωB97M-V_kJ_per_mol": -159.9, "note": "It's the same molecule as intermediate 3, but for its conformer and any protons away from the centre, with a like group named as the one that leaves. So no saddle need be crossed between them.", "centre": "Si2", "centre's_charge": 1.75, "centre's_neighbours": [{"atoms": "Si2–N10", "group": "NH(Si), which leaves", "length_ang": 1.712, "bond_order": 0.83, "charge": -1.17, "hydrogen_bonds_accepted": 0}, {"atoms": "Si2–N1", "group": "NH₃", "length_ang": 1.968, "bond_order": 0.47, "charge": -0.77, "hydrogen_bonds_accepted": 0, "angle_from_the_leaving_atom": 92}, {"atoms": "Si2–N3", "group": "NH₃", "length_ang": 1.866, "bond_order": 0.55, "charge": -0.79, "hydrogen_bonds_accepted": 0, "angle_from_the_leaving_atom": 115}, {"atoms": "Si2–N4", "group": "NH₂(Si)", "length_ang": 1.952, "bond_order": 0.47, "charge": -0.94, "hydrogen_bonds_accepted": 0, "angle_from_the_leaving_atom": 95}, {"atoms": "Si2–O13", "group": "OH", "length_ang": 1.639, "bond_order": 0.77, "charge": -0.91, "hydrogen_bonds_accepted": 0, "angle_from_the_leaving_atom": 127}]}, {"point": "intermediate 9", "what": "an adduct", "molecules": "Si₄H₁₈N₆OF⁺ + 3 H₂O", "free_energy_at_25_C_kJ_per_mol": {"ωB97M-V": -125.2, "PBE0-D3(BJ)": -112.9, "r²SCAN-D4": -118.2, "LC-ωPBE-D3(BJ)": -127.0, "ωB97M-V in C-PCM": -128.6}, "energy_without_thermal_terms_by_ωB97M-V_kJ_per_mol": -226.1, "note": "It's the same molecule as intermediate 4, but for its conformer and any protons away from the centre, with a like group named as the one that leaves. So no saddle need be crossed between them.", "centre": "Si2", "centre's_charge": 1.76, "centre's_neighbours": [{"atoms": "Si2–N10", "group": "NH(Si), which leaves", "length_ang": 1.802, "bond_order": 0.64, "charge": -1.18, "hydrogen_bonds_accepted": 1}, {"atoms": "Si2–N1", "group": "NH₃", "length_ang": 1.981, "bond_order": 0.45, "charge": -0.75, "hydrogen_bonds_accepted": 0, "angle_from_the_leaving_atom": 93}, {"atoms": "Si2–N3", "group": "NH₃", "length_ang": 1.958, "bond_order": 0.47, "charge": -0.76, "hydrogen_bonds_accepted": 0, "angle_from_the_leaving_atom": 90}, {"atoms": "Si2–N4", "group": "NH₂(Si)", "length_ang": 1.943, "bond_order": 0.47, "charge": -0.93, "hydrogen_bonds_accepted": 0, "angle_from_the_leaving_atom": 96}, {"atoms": "Si2–F11", "group": "F", "length_ang": 1.712, "bond_order": 0.49, "charge": -0.64, "hydrogen_bonds_accepted": 0, "angle_from_the_leaving_atom": 177}, {"atoms": "Si2–O13", "group": "OH", "length_ang": 1.733, "bond_order": 0.57, "charge": -0.87, "hydrogen_bonds_accepted": 0, "angle_from_the_leaving_atom": 89}]}], "net_reaction": {"about": "That bond's reaction with the neutral reagent, between separate molecules in the continuum with no explicit water, each at 1 mol/L but for water, which is pure. Against eight measured equilibria, ωB97M-V's net reactions are 28 kJ/mol (109%) too favourable for the four in which HF replaces a borate's OH, and 6 (47%) off on average for the rest. Against the NBS tables (Wagman et al., J. Phys. Chem. Ref. Data 11, Suppl. 2, 1982), ωB97M-V in SMD hydrates a lone HF 14 kJ/mol (43%) too weakly, and a water 4 kJ/mol (16%) too strongly, which by itself makes the side with HF too high.", "smiles": "F + N[Si]1(N)N[SiH2]N[SiH2]N[SiH2]N1 >> N[SiH2]N[SiH2]N[SiH2]N[Si](N)(N)F", "free_energy_at_25_C_kJ_per_mol": {"ωB97M-V": -56.2, "PBE0-D3(BJ)": -57.0, "r²SCAN-D4": -62.8, "LC-ωPBE-D3(BJ)": -52.8, "CCSD(T)": -51.5, "ωB97M-V in C-PCM": -56.1}, "energy_without_thermal_terms_by_ωB97M-V_kJ_per_mol": -95.2}, "other_saddles_or_held_points": {"about": "These are the structures' own B3LYP-D4 energies, with no thermal terms, above the reactants' complex. None is on the paths above.", "list": [{"between": ["intermediate 4", "an adduct"], "is_a_saddle": true, "energy_kJ_per_mol": -35.4, "changing_bonds_ang": ["N–H 1.19", "O–H 1.34"]}, {"between": ["an adduct", "an adduct"], "is_a_saddle": true, "energy_kJ_per_mol": -27.5, "changing_bonds_ang": ["N–H 1.26", "O–H 1.25"]}, {"between": ["the products' complex", "an adduct"], "is_a_saddle": true, "energy_kJ_per_mol": -7.2, "changing_bonds_ang": ["Si–N 2.87"]}, {"between": ["intermediate 9", "intermediate 8"], "is_a_saddle": true, "energy_kJ_per_mol": 13.9, "changing_bonds_ang": ["Si–F 2.77"]}, {"between": ["the reactants' complex", "intermediate 6"], "is_a_saddle": true, "energy_kJ_per_mol": 41.7, "changing_bonds_ang": ["Si–F 2.38", "F–H 1.20", "O–H 1.16"]}]}, "starts_in_the_search": 9700, "doubts": ["Some of these results are doubtful; see the notes after them."], "series": ["Si(NH₂)₂ in a ring of NH and SiH₂, in which what changes is the ring's size", "Si(NH₂)₂–NH in the ring Si(NH₂)₂NH(SiH₂NH)₃ with each etchant"], "structures_ang": {"the separate cluster": ["N -0.972 -1.980 0.207", "Si -0.167 -1.132 -1.052", "N -0.027 -1.756 -2.649", "N -1.067 0.334 -1.237", "Si -1.996 1.265 -0.127", "N -0.983 2.306 0.817", "Si 0.700 2.142 1.166", "N 1.131 0.615 1.847", "Si 2.006 -0.684 1.114", "N 1.463 -1.007 -0.489", "H -1.987 -2.053 0.215", "H -0.551 -2.823 0.591", "H -0.854 -1.800 -3.241", "H 0.571 -2.563 -2.821", "H -0.847 0.830 -2.103", "H -2.775 0.340 0.734", "H -2.960 2.115 -0.875", "H -1.451 3.082 1.290", "H 1.017 3.260 2.091", "H 1.539 2.259 -0.052", "H 0.733 0.406 2.765", "H 3.460 -0.399 0.984", "H 1.839 -1.835 2.038", "H 2.175 -0.924 -1.214"], "the reactants' complex": ["N 0.195 0.830 0.897", "Si 0.028 -0.351 -0.452", "N -1.136 0.516 -1.531", "N 1.529 -0.508 -1.203", "Si 2.309 -1.953 -1.785", "N 2.700 -2.941 -0.428", "Si 2.881 -2.482 1.225", "N 1.304 -2.210 1.896", "Si -0.195 -2.831 1.321", "N -0.710 -1.786 0.018", "F 0.429 3.292 0.119", "O -3.195 1.634 0.003", "O 0.154 2.821 -2.413", "O -2.047 4.027 0.409", "O -2.210 0.668 2.371", "H 0.318 1.857 0.580", "H 1.005 0.606 1.488", "H -0.679 1.359 -1.978", "H -1.987 0.876 -1.023", "H 2.051 0.355 -1.375", "H 3.490 -1.473 -2.541", "H 1.433 -2.732 -2.692", "H 2.867 -3.929 -0.628", "H 3.604 -3.585 1.905", "H 3.657 -1.227 1.379", "H 1.268 -1.724 2.795", "H -0.081 -4.212 0.799", "H -1.182 -2.798 2.425", "H -1.573 -2.041 -0.468", "H -0.650 0.801 1.522", "H -1.470 -0.081 -2.299", "H -2.861 2.569 0.109", "H -4.116 1.703 -0.290", "H 1.013 2.659 -2.829", "H 0.356 3.100 -1.476", "H -2.235 4.714 -0.248", "H -1.082 3.801 0.290", "H -2.744 0.938 1.586", "H -2.437 -0.262 2.526"], "saddle 1": ["N -1.105 1.836 -1.719", "Si -0.057 1.079 -0.376", "N -0.692 2.175 0.925", "N 1.478 1.344 -1.027", "Si 3.099 0.819 -0.627", "N 3.287 -0.878 -0.404", "Si 2.682 -2.157 -1.398", "N 1.077 -2.690 -1.022", "Si -0.389 -1.823 -1.296", "N -0.696 -0.474 -0.243", "F -3.021 1.369 1.669", "O 0.229 -1.819 2.751", "O 1.289 0.387 1.587", "O -2.373 -1.058 2.306", "O -3.762 1.611 -0.823", "H -0.994 1.334 -2.609", "H -0.900 2.823 -1.922", "H -0.780 3.153 0.619", "H -1.677 1.863 1.265", "H 1.470 1.906 -1.881", "H 3.859 1.259 -1.825", "H 3.648 1.498 0.565", "H 3.459 -1.141 0.568", "H 2.667 -1.617 -2.778", "H 3.567 -3.338 -1.270", "H 1.020 -3.440 -0.329", "H -1.525 -2.755 -1.137", "H -0.300 -1.256 -2.662", "H 1.723 0.914 2.274", "H -1.201 -0.704 0.621", "H -4.173 0.787 -1.127", "H -0.727 -1.617 2.609", "H 0.412 -2.583 2.182", "H 0.948 -0.431 2.034", "H -3.059 -1.659 1.982", "H -2.687 -0.135 2.089", "H -2.127 1.772 -1.469", "H -0.086 2.174 1.752", "H -3.583 1.474 0.147"], "intermediate 1": ["N -0.898 2.130 -1.418", "Si 0.121 0.920 -0.278", "N -0.713 1.729 1.167", "N 1.617 1.576 -0.821", "Si 3.259 1.062 -0.619", "N 3.252 -0.676 -0.528", "Si 2.550 -1.802 -1.672", "N 1.187 -2.637 -1.025", "Si -0.463 -2.158 -0.816", "N -0.654 -0.444 -0.981", "F -3.162 0.866 1.422", "O 0.001 -1.215 2.976", "O 0.995 -0.128 0.976", "O -2.625 -1.341 2.620", "O -3.699 1.585 -1.010", "H -0.673 1.983 -2.409", "H -0.717 3.124 -1.236", "H -0.767 2.750 1.082", "H -1.724 1.384 1.287", "H 1.533 2.296 -1.539", "H 4.001 1.620 -1.775", "H 3.896 1.530 0.636", "H 3.983 -1.075 0.068", "H 2.129 -1.001 -2.841", "H 3.574 -2.809 -2.024", "H 1.423 -3.515 -0.556", "H -0.899 -2.681 0.501", "H -1.360 -2.726 -1.855", "H 1.815 -0.593 0.665", "H -1.319 -0.229 -1.724", "H -3.970 0.810 -1.524", "H -0.996 -1.267 2.867", "H 0.158 -0.684 3.772", "H 0.574 -0.597 1.829", "H -2.809 -2.069 2.008", "H -2.880 -0.507 2.127", "H -1.929 1.989 -1.329", "H -0.238 1.549 2.058", "H -3.571 1.252 -0.079"], "saddle 2": ["N -0.548 1.314 1.891", "Si 0.102 0.212 0.399", "N 1.299 1.613 0.071", "N 0.677 -1.029 1.446", "Si 1.422 -2.557 1.128", "N 0.822 -3.206 -0.379", "Si -0.778 -3.818 -0.743", "N -1.984 -2.623 -0.465", "Si -2.207 -1.063 -1.189", "N -1.486 0.229 -0.287", "F 0.084 2.895 -2.008", "O 0.586 0.767 -3.111", "O 0.808 -0.533 -1.087", "O 1.909 2.790 2.669", "O -1.484 3.502 0.074", "H -1.275 0.841 2.436", "H -0.968 2.177 1.503", "H 0.919 2.246 -0.675", "H 1.540 2.185 0.900", "H 0.438 -0.913 2.431", "H 1.116 -3.412 2.302", "H 2.893 -2.478 0.952", "H 1.555 -3.662 -0.931", "H -0.715 -4.223 -2.166", "H -1.135 -4.979 0.109", "H -2.533 -2.779 0.384", "H -1.630 -1.179 -2.548", "H -3.651 -0.743 -1.260", "H 0.691 0.050 -2.155", "H 0.846 -1.521 -1.132", "H 1.827 3.739 2.854", "H 0.328 1.705 -2.724", "H -0.157 0.461 -3.656", "H -0.959 3.343 -0.750", "H -2.184 0.816 0.168", "H 2.787 2.547 3.001", "H 0.186 1.616 2.545", "H 2.180 1.242 -0.298", "H -1.318 4.428 0.302"], "intermediate 2": ["N -0.009 2.011 -0.209", "Si 0.580 0.172 -0.601", "N 1.251 -1.675 -1.021", "N -0.045 0.262 -2.215", "Si -1.089 1.362 -3.052", "N -2.599 1.491 -2.224", "Si -3.559 0.165 -1.651", "N -3.225 -0.393 -0.049", "Si -1.886 -1.341 0.496", "N -0.396 -0.470 0.708", "F 0.111 2.021 2.688", "O 1.678 0.625 3.864", "O 2.109 0.666 -0.197", "O 1.585 -1.653 2.508", "O 3.855 -1.204 0.882", "H -1.014 2.159 -0.357", "H 0.169 2.222 0.783", "H 1.686 -2.128 -0.212", "H 0.868 -1.395 1.882", "H 0.222 -0.510 -2.824", "H -1.207 0.796 -4.418", "H -0.548 2.741 -3.140", "H -2.998 2.427 -2.130", "H -4.979 0.582 -1.697", "H -3.278 -0.976 -2.555", "H -3.732 0.097 0.693", "H -2.253 -1.930 1.804", "H -1.628 -2.382 -0.524", "H 4.240 -1.912 0.340", "H -0.492 0.206 1.473", "H 4.608 -0.806 1.348", "H 0.776 1.431 3.207", "H 1.403 0.474 4.782", "H 2.775 -0.002 0.075", "H 2.408 -1.604 1.975", "H 1.662 -0.274 3.414", "H 0.488 2.724 -0.752", "H 1.956 -1.673 -1.765", "H 0.506 -2.307 -1.331"], "saddle 3": ["N 0.600 1.673 -0.393", "Si 0.708 -0.192 -0.951", "N 0.958 -2.082 -1.490", "N -0.340 0.055 -2.300", "Si -1.345 1.367 -2.830", "N -2.561 1.694 -1.651", "Si -3.524 0.502 -0.845", "N -2.838 -0.191 0.588", "Si -1.621 -1.394 0.726", "N 0.022 -0.737 0.605", "F 2.150 1.941 1.831", "O -0.087 1.183 2.921", "O 2.368 -0.109 -1.041", "O 1.755 -2.029 1.940", "O 3.439 -0.188 2.247", "H -0.349 1.968 -0.139", "H 1.201 1.839 0.454", "H 1.560 -2.588 -0.834", "H 0.969 -1.542 1.296", "H -0.410 -0.736 -2.941", "H -1.892 0.911 -4.131", "H -0.595 2.632 -3.024", "H -2.741 2.673 -1.424", "H -4.809 1.131 -0.463", "H -3.701 -0.618 -1.798", "H -3.024 0.329 1.449", "H -1.710 -2.032 2.056", "H -1.778 -2.375 -0.369", "H 3.797 -0.144 3.147", "H 0.036 0.016 1.317", "H 2.945 0.687 2.095", "H 0.800 1.516 2.616", "H 0.101 0.622 3.687", "H 2.816 0.719 -0.819", "H 2.162 -2.764 1.449", "H 2.494 -1.296 2.095", "H 0.931 2.329 -1.107", "H 1.421 -2.144 -2.403", "H 0.091 -2.623 -1.568"], "intermediate 3": ["N 0.566 1.495 -0.244", "Si 0.812 -0.315 -0.951", "N 1.049 -2.159 -1.582", "N -0.353 -0.039 -2.185", "Si -1.253 1.341 -2.751", "N -2.303 1.882 -1.490", "Si -3.248 0.887 -0.431", "N -2.336 0.227 0.886", "Si -1.514 -1.255 0.989", "N 0.270 -0.983 0.687", "F 1.300 0.867 2.353", "O -1.063 1.759 3.115", "O 2.443 -0.137 -1.029", "O 2.007 -3.268 0.964", "O 3.606 1.054 1.105", "H -0.412 1.811 -0.219", "H 0.916 1.556 0.730", "H 1.623 -2.708 -0.926", "H 0.786 -1.869 0.880", "H -0.502 -0.830 -2.812", "H -1.959 0.849 -3.958", "H -0.390 2.490 -3.112", "H -2.484 2.887 -1.448", "H -4.338 1.729 0.106", "H -3.761 -0.278 -1.188", "H -2.115 0.870 1.665", "H -1.544 -1.849 2.338", "H -1.956 -2.187 -0.063", "H 3.858 1.988 1.048", "H 0.636 -0.330 1.437", "H 2.810 1.033 1.700", "H -0.147 1.436 2.911", "H -1.252 1.441 4.010", "H 2.910 0.410 -0.343", "H 2.820 -3.035 1.438", "H 1.711 -4.103 1.361", "H 1.087 2.189 -0.790", "H 1.539 -2.170 -2.483", "H 0.180 -2.687 -1.718"], "saddle 4": ["N -0.488 -2.095 -0.076", "Si -0.021 -0.364 0.605", "N 0.652 -1.329 2.146", "N -1.502 0.137 1.333", "Si -3.113 0.343 0.758", "N -3.245 1.777 -0.204", "Si -2.406 3.277 -0.011", "N -0.702 3.060 -0.256", "Si -0.013 2.064 -1.456", "N -0.324 0.283 -1.191", "F 2.033 -1.471 -0.498", "O 2.970 -3.030 1.382", "O 1.099 0.840 0.855", "O 1.594 -0.987 -3.010", "O 3.732 0.360 0.208", "H -1.182 -2.080 -0.831", "H -0.873 -2.720 0.642", "H 0.946 -0.656 2.861", "H 0.297 -0.217 -1.862", "H -1.415 0.332 2.332", "H -3.522 -0.787 -0.115", "H -3.977 0.373 1.965", "H -4.017 1.792 -0.873", "H -2.535 3.857 1.349", "H -2.991 4.196 -1.015", "H -0.126 3.198 0.575", "H -0.710 2.323 -2.736", "H 1.442 2.215 -1.596", "H 2.060 0.714 0.679", "H 2.700 -3.950 1.245", "H 1.252 -1.775 -3.459", "H 2.714 -2.556 0.553", "H 1.478 -1.927 1.957", "H 4.000 0.919 -0.537", "H -1.268 0.064 -1.536", "H 1.898 -1.303 -2.122", "H 0.358 -2.538 -0.457", "H -0.048 -1.934 2.591", "H 3.254 -0.407 -0.195"], "intermediate 4": ["N 0.171 -0.289 2.854", "Si 0.139 0.932 1.324", "N 1.647 1.909 2.165", "N 1.220 -0.139 0.408", "Si 2.135 0.343 -0.948", "N 1.224 0.498 -2.436", "Si -0.199 1.435 -2.791", "N -1.639 0.784 -2.084", "Si -2.393 0.940 -0.561", "N -1.516 0.069 0.759", "F -0.852 1.959 2.281", "O 0.180 -2.183 -2.677", "O 0.085 2.014 -0.029", "O 0.080 -3.055 1.965", "O -1.217 -2.614 -0.401", "H 0.060 -1.285 2.578", "H -0.572 -0.076 3.526", "H 1.409 2.319 3.073", "H 2.475 1.321 2.300", "H 1.303 -1.116 0.677", "H 3.144 -0.714 -1.234", "H 2.879 1.602 -0.674", "H 1.824 0.400 -3.261", "H -0.373 1.281 -4.261", "H -0.076 2.879 -2.503", "H -2.102 0.099 -2.685", "H -2.622 2.320 -0.100", "H -3.694 0.236 -0.662", "H -0.156 2.932 0.150", "H -2.155 -0.027 1.558", "H -0.403 -2.995 1.106", "H 0.947 -2.762 -2.803", "H -0.703 -2.505 -1.244", "H 0.555 -1.269 -2.602", "H -1.347 -0.898 0.426", "H -0.425 -3.687 2.498", "H 1.049 -0.251 3.381", "H 1.944 2.685 1.567", "H -2.025 -3.091 -0.639"], "saddle 5": ["N 1.463 -1.220 0.877", "Si 0.960 -0.648 -0.870", "N 2.609 0.071 -1.414", "N -0.152 -0.546 -2.204", "Si -1.095 0.743 -2.849", "N -1.876 1.615 -1.559", "Si -3.159 1.073 -0.505", "N -2.605 0.042 0.754", "Si -2.572 -1.681 0.806", "N -1.136 -2.373 0.117", "F 1.443 -2.202 -1.357", "O 3.714 0.715 1.178", "O 0.474 0.814 -0.135", "O 1.447 2.015 2.040", "O -0.293 0.010 2.944", "H 0.772 -0.932 1.591", "H 1.583 -2.233 0.940", "H 3.178 -0.589 -1.955", "H 3.181 0.385 -0.605", "H -0.176 -1.387 -2.780", "H -0.301 1.771 -3.572", "H -2.053 0.121 -3.798", "H -1.835 2.631 -1.668", "H -4.154 0.280 -1.266", "H -3.765 2.311 0.039", "H -1.951 0.461 1.423", "H -2.607 -2.134 2.216", "H -3.781 -2.130 0.072", "H -0.344 1.230 -0.480", "H -1.175 -2.634 -0.867", "H -0.211 -0.275 3.866", "H 4.591 0.934 1.526", "H 3.079 1.338 1.602", "H 1.062 1.682 1.183", "H -0.708 -3.138 0.639", "H 1.293 2.971 2.050", "H 2.357 -0.790 1.162", "H 2.464 0.898 -2.004", "H 0.282 0.802 2.866"], "the products' complex": ["N 1.890 -1.790 -1.172", "Si 0.375 -0.774 -1.854", "N -1.121 0.079 -2.760", "N 0.954 0.685 -1.154", "Si 0.779 2.391 -1.415", "N -0.017 3.199 -0.114", "Si -1.519 2.805 0.645", "N -1.374 2.005 2.172", "Si -0.598 0.490 2.465", "N 1.142 0.503 2.615", "F 0.889 -1.209 -3.356", "O 1.990 -1.991 1.750", "O -0.722 -1.775 -1.138", "O -0.155 -3.430 0.884", "O -3.337 -1.086 -0.436", "H 1.839 -2.771 -1.469", "H 1.508 0.758 3.534", "H -1.786 0.525 -2.119", "H -0.848 0.787 -3.448", "H 1.653 0.517 -0.427", "H 2.113 3.025 -1.533", "H 0.040 2.546 -2.690", "H 0.532 3.936 0.333", "H -2.317 4.029 0.891", "H -2.202 1.903 -0.316", "H -1.529 2.598 2.990", "H -1.095 -0.092 3.733", "H -0.916 -0.361 1.304", "H -0.460 -2.422 -0.426", "H 1.644 1.053 1.914", "H 0.634 -3.009 1.305", "H 1.730 -1.111 2.153", "H 2.724 -2.332 2.283", "H 1.984 -1.806 -0.139", "H -3.267 -0.166 -0.139", "H 0.138 -4.315 0.618", "H 2.775 -1.429 -1.544", "H -1.655 -0.629 -3.274", "H -2.415 -1.334 -0.668"], "saddle 6": ["N -0.025 0.493 1.316", "Si -0.035 -0.186 -0.370", "N -1.424 0.483 -1.339", "N 1.473 -0.215 -1.124", "Si 2.344 -1.583 -1.745", "N 2.834 -2.597 -0.437", "Si 2.934 -2.231 1.243", "N 1.330 -2.283 1.914", "Si -0.079 -2.917 1.138", "N -0.561 -1.791 -0.094", "F 0.439 2.165 -0.588", "O -3.137 2.111 0.190", "O -0.181 2.466 -3.091", "O -1.181 3.927 0.427", "O -2.624 0.492 2.311", "H 0.357 1.447 1.322", "H 0.568 -0.104 1.912", "H -1.986 -0.266 -1.763", "H -1.097 1.099 -2.111", "H 1.891 0.700 -1.295", "H 3.485 -1.000 -2.493", "H 1.533 -2.401 -2.678", "H 3.029 -3.571 -0.682", "H 3.815 -3.234 1.892", "H 3.504 -0.879 1.455", "H 1.264 -2.200 2.932", "H 0.119 -4.234 0.486", "H -1.109 -3.065 2.196", "H -1.179 -2.190 -0.804", "H -0.984 0.509 1.760", "H -2.095 1.066 -0.773", "H -2.532 2.898 0.273", "H -3.970 2.436 -0.184", "H 0.505 2.090 -3.663", "H 0.221 2.492 -2.185", "H -1.205 4.707 -0.146", "H -0.515 3.310 0.014", "H -2.751 0.946 3.158", "H -2.975 1.111 1.626"], "intermediate 5": ["N -1.923 -0.054 0.747", "Si -0.625 -0.567 -0.502", "N -1.972 -0.412 -1.896", "N 0.321 0.701 -1.200", "Si 1.984 1.040 -0.765", "N 3.071 -0.298 -0.816", "Si 3.278 -1.646 0.254", "N 2.279 -3.026 -0.053", "Si 0.587 -3.309 0.176", "N -0.478 -2.260 -0.714", "F 0.471 -0.637 0.850", "O -1.204 2.254 2.304", "O 0.889 0.766 3.216", "O -3.251 2.157 -1.570", "O -1.040 3.190 -0.304", "H -1.663 0.808 1.279", "H -2.865 0.114 0.377", "H -1.573 -0.569 -2.828", "H -2.429 0.525 -1.916", "H 0.096 0.960 -2.162", "H 2.443 2.030 -1.768", "H 2.017 1.629 0.588", "H 3.512 -0.429 -1.730", "H 4.674 -2.120 0.092", "H 3.045 -1.158 1.630", "H 2.712 -3.699 -0.689", "H 0.316 -4.680 -0.320", "H 0.268 -3.229 1.619", "H -0.961 -2.698 -1.497", "H -1.125 3.012 0.658", "H -2.728 -1.099 -1.794", "H -1.817 2.497 3.014", "H -0.423 1.831 2.741", "H 0.867 0.210 2.413", "H 1.755 1.201 3.190", "H -2.022 -0.792 1.455", "H -3.460 2.700 -2.345", "H -0.513 2.427 -0.622", "H -2.514 2.631 -1.111"], "saddle 7": ["N -0.362 1.215 -2.281", "Si 0.315 1.159 -0.387", "N -0.794 2.476 -0.029", "N 1.934 1.382 -0.956", "Si 3.415 1.253 -0.075", "N 3.695 -0.345 0.527", "Si 3.442 -1.804 -0.360", "N 1.845 -2.476 -0.315", "Si 0.394 -1.884 -1.036", "N -0.319 -0.493 -0.256", "F 0.823 1.152 1.276", "O -1.219 0.530 3.096", "O -2.958 1.380 1.190", "O -3.891 -2.743 0.731", "O -3.064 -0.465 -0.365", "H -1.379 1.086 -2.318", "H 0.040 0.483 -2.874", "H -1.109 3.070 -0.795", "H -2.211 1.878 0.705", "H 2.066 1.577 -1.947", "H 4.456 1.631 -1.066", "H 3.511 2.166 1.089", "H 3.807 -0.432 1.538", "H 3.736 -1.462 -1.773", "H 4.352 -2.853 0.156", "H 1.704 -3.201 0.391", "H -0.595 -2.986 -0.994", "H 0.684 -1.482 -2.432", "H -2.484 1.043 1.997", "H -0.438 -0.720 0.737", "H -3.758 -2.750 1.693", "H -0.417 0.790 2.599", "H -1.171 1.017 3.933", "H -3.107 0.407 0.431", "H -2.064 -0.560 -0.480", "H -4.841 -2.907 0.613", "H -0.161 2.106 -2.747", "H -0.488 3.080 0.734", "H -3.388 -1.317 0.053"], "intermediate 6": ["N -2.114 -0.690 -0.227", "Si -0.445 -0.764 -0.774", "N -1.132 -0.836 -2.647", "N 0.381 0.758 -1.148", "Si 1.870 1.240 -0.345", "N 3.061 0.019 -0.130", "Si 3.239 -1.126 1.154", "N 2.625 -2.699 0.792", "Si 1.071 -3.251 0.258", "N 0.343 -2.290 -0.977", "F 0.152 -0.647 0.868", "O -1.072 3.356 1.900", "O -0.633 0.917 2.962", "O -3.474 1.607 -0.841", "O -1.284 2.845 -0.580", "H -2.229 -0.819 0.778", "H -3.028 0.735 -0.586", "H -0.383 -0.898 -3.346", "H -1.689 -0.010 -2.891", "H 0.432 0.976 -2.145", "H 2.429 2.298 -1.223", "H 1.544 1.798 0.982", "H 3.601 -0.201 -0.971", "H 4.680 -1.335 1.447", "H 2.581 -0.508 2.329", "H 3.329 -3.438 0.846", "H 1.289 -4.611 -0.299", "H 0.132 -3.361 1.403", "H 0.405 -2.684 -1.914", "H -1.174 3.082 0.423", "H -1.737 -1.648 -2.806", "H -0.299 3.904 2.107", "H -0.900 2.475 2.333", "H -1.437 0.525 3.337", "H -0.375 0.323 2.227", "H -2.750 -1.339 -0.691", "H -4.120 1.790 -0.141", "H -0.653 2.061 -0.774", "H -2.236 2.446 -0.690"], "saddle 8": ["N 0.084 -1.658 -2.434", "Si -0.544 -0.327 -1.038", "N -0.707 0.819 -2.337", "N -1.697 -1.492 -0.485", "Si -2.950 -1.284 0.692", "N -2.334 -1.103 2.299", "Si -0.948 -1.912 2.930", "N 0.595 -1.306 2.417", "Si 1.435 -1.621 0.959", "N 1.085 -0.392 -0.278", "F -1.122 0.828 0.102", "O 2.100 3.599 -0.858", "O 1.787 1.956 -2.964", "O -0.403 2.141 2.357", "O 1.778 1.747 0.921", "H -0.653 -1.881 -3.112", "H 0.880 -1.310 -2.980", "H 0.899 1.551 -2.756", "H -0.932 0.484 -3.272", "H -1.731 -2.395 -0.955", "H -3.832 -0.121 0.436", "H -3.756 -2.528 0.573", "H -2.642 -0.270 2.802", "H -1.015 -3.316 2.462", "H -0.989 -1.812 4.407", "H 0.939 -0.505 2.952", "H 2.900 -1.546 1.157", "H 1.037 -2.962 0.476", "H 1.435 0.827 0.361", "H 0.381 -2.554 -2.034", "H -1.273 1.641 -2.133", "H 2.034 3.064 -1.697", "H 2.995 3.972 -0.855", "H 1.675 2.380 -3.829", "H 1.822 -0.432 -0.993", "H -0.400 1.649 3.192", "H -0.873 1.566 1.718", "H 1.027 1.997 1.540", "H 1.913 2.506 0.254"], "intermediate 7": ["N 1.199 -0.901 1.916", "Si 0.068 0.139 1.111", "N -1.407 -1.027 1.810", "N -0.753 1.526 1.719", "Si -0.224 3.178 1.721", "N -0.346 3.885 0.149", "Si -1.542 3.501 -1.029", "N -1.308 2.007 -1.894", "Si -1.776 0.432 -1.459", "N -0.433 -0.439 -0.579", "F 1.303 1.065 0.415", "O 3.174 -2.395 -1.840", "O 1.617 -0.264 -2.546", "O 1.786 -3.184 0.381", "O -0.897 -3.261 -0.155", "H 2.134 -0.516 2.044", "H 0.917 -1.388 2.766", "H -1.334 -2.000 1.485", "H -2.344 -0.709 1.542", "H -1.594 1.375 2.274", "H -1.139 3.842 2.687", "H 1.170 3.365 2.185", "H 0.458 4.428 -0.170", "H -2.835 3.352 -0.325", "H -1.568 4.585 -2.035", "H -0.687 2.069 -2.705", "H -2.018 -0.421 -2.638", "H -2.914 0.457 -0.524", "H 0.394 -0.374 -1.221", "H 1.624 -2.375 0.945", "H -1.404 -1.055 2.835", "H 4.073 -2.144 -1.579", "H 2.740 -2.709 -1.008", "H 1.230 -0.476 -3.408", "H 2.215 -1.027 -2.340", "H 2.202 -3.835 0.966", "H 0.066 -3.441 -0.034", "H -0.663 -1.457 -0.556", "H -1.181 -3.806 -0.904"], "saddle 9": ["N 0.333 0.924 2.132", "Si -0.569 -0.177 1.185", "N -0.793 0.349 -0.534", "N -0.524 -1.865 1.352", "Si 0.688 -3.094 1.494", "N 1.027 -3.718 -0.080", "Si 0.204 -3.396 -1.561", "N 0.726 -1.826 -2.100", "Si 2.173 -1.068 -1.523", "N 1.901 -0.372 0.072", "F -2.076 0.171 1.708", "O -2.771 3.544 0.667", "O -3.368 1.429 -0.963", "O 0.676 2.613 -1.396", "O -0.034 3.532 1.075", "H 1.340 0.808 2.226", "H 0.149 2.661 1.516", "H -1.783 0.640 -0.729", "H -0.545 -0.421 -1.182", "H -1.465 -2.229 1.529", "H 0.138 -4.141 2.389", "H 1.923 -2.548 2.105", "H 1.791 -4.395 -0.144", "H -1.269 -3.387 -1.396", "H 0.573 -4.461 -2.526", "H 0.392 -1.510 -3.015", "H 2.483 0.032 -2.463", "H 3.304 -2.015 -1.424", "H 2.494 -0.774 0.802", "H -0.069 1.085 3.059", "H -0.201 1.165 -0.822", "H -3.474 1.745 -1.872", "H -3.029 4.418 0.340", "H -3.191 2.242 -0.424", "H 2.078 0.636 0.082", "H 0.555 3.105 -0.549", "H 1.633 2.488 -1.484", "H 0.376 4.210 1.633", "H -1.797 3.602 0.819"], "intermediate 8": ["N 0.319 1.643 1.721", "Si 0.339 0.332 0.253", "N 1.296 -0.775 1.411", "N 0.291 -1.135 -1.034", "Si -0.947 -1.017 -2.374", "N -1.298 0.586 -2.837", "Si -0.246 1.625 -3.741", "N 1.373 1.061 -3.533", "Si 2.330 1.093 -2.097", "N 1.303 1.355 -0.724", "F -0.592 -1.867 2.967", "O 0.003 0.347 4.344", "O -1.297 0.239 0.281", "O -0.809 -3.228 0.689", "O -2.670 -0.322 2.476", "H -0.334 2.405 1.510", "H 1.229 2.085 1.894", "H 1.832 -1.515 0.944", "H 0.626 -1.258 2.077", "H 1.210 -1.404 -1.405", "H -0.326 -1.757 -3.490", "H -2.142 -1.702 -1.856", "H -2.080 1.030 -2.354", "H -0.473 3.003 -3.243", "H -0.509 1.587 -5.201", "H 1.847 0.756 -4.385", "H 3.043 -0.205 -1.981", "H 3.323 2.193 -2.087", "H -0.020 -1.960 -0.471", "H -0.244 -0.534 3.972", "H -1.740 -3.313 0.434", "H -0.735 0.594 4.920", "H -1.829 0.208 1.123", "H -1.953 -0.956 2.744", "H 1.426 2.299 -0.354", "H -0.826 -2.804 1.584", "H 0.028 1.247 2.637", "H 1.970 -0.264 1.992", "H -2.716 0.326 3.195"], "intermediate 9": ["N 1.448 -2.436 1.318", "Si 0.917 -0.816 0.309", "N 1.770 0.244 1.716", "N 0.706 0.811 -0.732", "Si 0.329 0.538 -2.480", "N -1.301 0.098 -2.733", "Si -2.236 -1.314 -2.338", "N -2.769 -1.456 -0.703", "Si -1.938 -1.814 0.768", "N -0.665 -0.698 1.163", "F 2.461 -0.954 -0.416", "O -1.797 1.873 0.984", "O 0.141 -1.723 -0.948", "O 2.633 2.974 -0.036", "O 0.576 2.975 1.822", "H 2.464 -2.531 1.414", "H 1.050 -2.485 2.261", "H 1.739 -0.201 2.639", "H 1.339 1.177 1.840", "H -0.051 1.380 -0.336", "H 0.514 1.869 -3.109", "H 1.342 -0.390 -3.007", "H -1.860 0.849 -3.144", "H -1.550 -2.537 -2.802", "H -3.484 -1.146 -3.131", "H -3.716 -1.103 -0.558", "H -2.957 -1.680 1.846", "H -1.473 -3.225 0.779", "H 1.539 1.420 -0.653", "H -1.498 0.922 0.984", "H 1.920 3.142 0.620", "H -2.247 2.008 0.136", "H 0.676 -2.348 -1.452", "H 0.464 3.527 2.610", "H -0.614 -0.512 2.166", "H 2.576 3.709 -0.665", "H 1.126 -3.278 0.831", "H 2.760 0.408 1.510", "H -0.333 2.726 1.527"]}, "notes_on_the_results": {"doubts": ["For saddle 9: the surface is so flat that the vibrations don't confirm it as a saddle.", "Another path's highest level is nearly as low, and its barrier differs by over 10 kJ/mol. Which of the two is taken is uncertain."]}, "run_times": ["search by a learned potential (OrbMol-v2) plus a model of solvation (39 atoms): 1,054 s on 32 vCPUs (AMD EPYC).", "convergence of saddles, with the descents to their ends, by B3LYP-D4 in C-PCM water, in PySCF, 14 runs (39 atoms): 721 to 2,132 s each on 16 vCPUs (AMD EPYC, Intel Xeon).", "relaxation of the lowest candidates by B3LYP-D4 in C-PCM water, in PySCF, 12 runs (39 atoms): 105 to 1,725 s each on 16 vCPUs (AMD EPYC, Intel Xeon).", "vibrations by B3LYP-D4 in C-PCM water, in PySCF, 40 runs (39 atoms): 695 to 1,963 s each on 32 vCPUs (AMD EPYC, Intel Xeon).", "def2-TZVPD single points in PySCF, in four functionals in SMD water, and in ωB97M-V also in C-PCM and a vacuum, 24 runs (39 atoms): 1,115 to 2,061 s each on 8 vCPUs (AMD EPYC, Intel Xeon).", "search by a learned potential (OrbMol-v2) plus a model of solvation, 3 runs (15 to 26 atoms): 130 to 392 s each on 16 vCPUs (AMD EPYC).", "relaxation of the lowest candidates by B3LYP-D4 in C-PCM water, in PySCF, 2 runs (24 to 26 atoms): 290 to 448 s each on 8 vCPUs (AMD EPYC).", "vibrations by B3LYP-D4 in C-PCM water, in PySCF, 2 runs (24 to 26 atoms): 806 to 965 s each on 16 vCPUs (AMD EPYC).", "relaxation of the lowest candidates by B3LYP-D4 in C-PCM water, in PySCF, 2 runs (2 to 15 atoms): 12 to 165 s each on 4 vCPUs (AMD EPYC, Intel Xeon).", "vibrations by B3LYP-D4 in C-PCM water, in PySCF, 2 runs (2 to 15 atoms): 7 to 311 s each on 4 vCPUs (AMD EPYC).", "search by a learned potential (OrbMol-v2) plus a model of solvation (2 atoms): 11 s on 4 vCPUs (AMD EPYC).", "def2-TZVPD single points in PySCF, in four functionals in SMD water, and in ωB97M-V also in C-PCM and a vacuum, 4 runs (2 to 26 atoms): 11 to 781 s each on 4 vCPUs (AMD EPYC)."]}